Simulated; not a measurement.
{"formula": "NaAu2PSe4", "space_group": "I222", "property": "effective masses", "method": {"name": "r²SCAN+rVV10 without spin–orbit coupling or phonons, as the bare bands' conductivity masses, averaged over each edge's carriers at 300 K", "program": "The DFT code and BoltzTraP2 26.3.1", "known_error": "In our tests against HSE06 with spin–orbit coupling, r²SCAN's mean masses were 8% off for the electrons of 12 semiconductors and 13% off for the holes of nine, which were mostly too light."}, "notes": ["The layers lie in the ab plane.", "A carrier's mass is the harmonic mean over directions.", "The distance to the next band is the least at one k-point, among the states within 0.1 eV of the edge.", "Spin–orbit coupling on its heavy atoms can change the masses markedly.", "Coordinates of k are in the reciprocal axes of the conventional cell.", "The remaining notes are on the crystal's structure and ground state.", "The gap in r²SCAN+rVV10 is typically 20 to 30% too narrow, by our tests."], "structure": {"cell": {"a": 6.412, "b": 7.018, "c": 8.941}, "sites": [["Na", "2a", 0, 0, 0], ["Au", "4h", 0.5, 0.2852, 0], ["P", "2d", 0, 0.5, 0], ["Se", "8k", 0.1908, 0.3197, 0.8442]], "relaxed_in": "r²SCAN+rVV10", "starting_structure": "a calculated one from the Alexandria database"}, "values": {"electron_mass_mₑ": 0.87, "electron_masses_by_direction_mₑ": {"along c": 0.6, "along b": 0.74, "along a": 2.2}, "electron_mass_within_layers_mₑ": 1.1, "electron_density_of_states_mass_mₑ": 1.1, "effective_density_of_conduction_states_at_300_K_per_cm3": 3e+19, "conduction_bottom_at": "zone-boundary point k = (0, 0, 1)", "distance_to_the_next_conduction_band_eV": 1.34, "hole_mass_mₑ": 0.6, "hole_masses_by_direction_mₑ": {"along b": 0.39, "along c": 0.52, "along a": 1.9}, "hole_mass_within_layers_mₑ": 0.65, "hole_density_of_states_mass_mₑ": 0.74, "effective_density_of_valence_states_at_300_K_per_cm3": 1.6e+19, "valence_top_at": "zone-boundary point k = (0, 0, 1)", "distance_to_the_next_valence_band_eV": 0.31}, "ground_state": {"method": "r²SCAN+rVV10", "program": "dft", "energy_above_hull_meV_per_atom": 58, "magnetic_order": "none"}, "run_times": {"this_property": ["r²SCAN+rVV10 single point with band energies (8 atoms, 48 k-points, bands at 54 k-points): 31 s on 4 vCPUs (Intel Xeon).", "r²SCAN+rVV10 single point with band energies, 4 runs (8 atoms, 48 k-points): from 15 s (bands at 131 k-points) to 47 s (bands at 320 k-points) on 16 vCPUs (Intel Xeon), summing to 2.1 min.", "BoltzTraP2, band interpolation and Boltzmann transport (8 atoms, 3 bands, 300 irreducible k-points): 3 s on 4 vCPUs (AMD EPYC).", "Together these used 37 vCPU-minutes."]}}